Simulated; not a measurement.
{"formula": "Ba3Y2O6", "space_group": "I4/mmm", "property": "point defect", "of": {"defect": "Y on Ba's site", "site": ["Ba", "2a", 0, 0, 0]}, "method": {"name": "r²SCAN supercell at one k-point, searched from several starting structures in PBEsol, corrected for its size, and set against HSE06's band edges", "program": "VASP 6.6.1, with our DFT code for the band edges and the permittivity, and pydefect 0.10.1 for the correction"}, "notes": ["Charges from +1 to −1 were calculated, in a supercell of 55 atoms whose images lie 9.8 Å apart. There, at one mean-value k-point, away from Γ, VASP relaxed eleven defect structures with PBEsol, and then, with r²SCAN, the best at each charge that the defect held. A relaxation stops, often at its first step in the second functional, once it is predicted to gain under 4 meV more in the first or 8 meV in the second, and that gain is counted. One that runs out of steps may have up to 50 meV left. The size correction (after Kumagai and Oba) uses a static permittivity of 21 to 59 by axis. Of two sites it is on the one that is lowest at a charge of +1, by 0.11 eV in PBEsol. Its other charges were started only there, and on another site its levels may differ.", "Only the nearest neighbours are listed, so longer bonds may be left out. Where Y has a partly filled d shell, its levels are less sure, since r²SCAN misplaces such a shell. HSE06 often makes so wide a gap too narrow, by a few tenths of an eV or, in the widest, by over 2 eV, so levels may lie further from one edge or both than is given, and one just inside the true gap may be missed. The edges' error also passes into the formation energies of charged states, and of those with a shallow or localised carrier.", "The remaining notes are on the crystal's structure and ground state.", "The gap in r²SCAN is typically 20 to 30% too narrow, by our tests."], "caution": "Some of these results are doubtful; see the notes after them.", "values": {"host_band_gap_eV": 3.99, "stable_charges": [1, 0], "further_charges_may_be_stable": true, "transition_levels": [{"charges": "+1/0", "above_valence_band_eV": null, "below_conduction_band_eV": null}], "formation_energy_with_fermi_level_at_valence_band_top_eV": {"+1": -2.99, "0": null}, "formation_energy_with_fermi_level_in_mid_gap_eV": -1.0, "growth_for_these_energies": {"favours_the_defect": "most", "chemical_potentials_from_elements_at_0_K_eV": {"Y": -1.6, "Ba": -0.06}, "in_equilibrium_with": ["the phases into which the crystal would decompose, in its place", "solid BaO from the Materials Project", "solid BaY₂O₄ from the Materials Project", "solid Ba₂O from our own calculations"]}, "opposite_growth": {"chemical_potentials_from_elements_at_0_K_eV": {"Y": -8.14, "Ba": -4.42}, "in_equilibrium_with": ["the phases into which the crystal would decompose, in its place", "O₂ gas at 1000 K and 1 bar", "solid BaO from the Materials Project", "solid BaY₂O₄ from the Materials Project"], "adds_to_formation_energy_eV": 2.18}, "unpaired_electrons": {"+1": 0, "0": 1}}, "structure": {"cell": {"a": 4.374, "c": 21.475}, "sites": [["Ba", "2a", 0, 0, 0], ["Ba", "4e", 0, 0, 0.1828], ["Y", "4e", 0, 0, 0.3987], ["O", "4e", 0, 0, 0.3001], ["O", "8g", 0, 0.5, 0.0826]], "relaxed_in": "r²SCAN", "starting_structure": "a calculated one from the Materials Project"}, "ground_state": {"method": "r²SCAN", "program": "our DFT code", "energy_above_hull_meV_per_atom": 48, "magnetic_order": "none"}, "notes_on_the_results": {"notes": ["Aligned by the mean electrostatic potential, HSE06's valence-band top lies 0.74 eV below r²SCAN's, and its conduction-band bottom 0.34 eV above r²SCAN's, whose gap is 2.91 eV with the supercell's settings. Unless it is said below, a deep level stays put while those edges move, so its depth changes by that edge's shift.", "It isn't known whether the defect can turn negative.", "At a charge of +1, it has 6 O at 2.32 to 2.46 Å, where Ba had 8 O at 2.82 Å (of which 2 O are now 3.27 to 3.44 Å away), and 3 O atoms have moved 0.7 Å off their sites. At a charge of 0 the defect has the localised electron. It is shared by two Y, which close from 4.26 to 4.06 Å and hold 24% of its orbital each. Farther out, two O at 4.40 to 4.48 Å move most, by 0.19 to 0.21 Å.", "These energies put the crystal 48 meV per atom above its competing phases of other formulas, so it is taken as level with them, which narrows the chemical potentials' range or fixes them.", "At a charge of −1 the extra electrons spread widely from each of the search's usual starting structures that settled in PBEsol, whose conduction band lies too low. So three distorted starting structures were relaxed again at a k-point where that band lies 0.34 eV higher. None gave a settled structure with those electrons localised in the gap. A DX centre isn't ruled out.", "These further numbers aren't settled. The distortion that traps the electron costs 1.67 eV, so that its light would peak at 2.27 eV.", "At a charge of 0 the electron is loosely trapped. In our tests such ones came out up to 1.1 eV deeper than in HSE06, so that charge's energy and levels aren't settled.", "These numbers aren't settled, and are only for information. With the Fermi level at the valence-band top, the formation energy came out at 0.94 eV at a charge of 0. A localised carrier's energy is from an orbital of the distorted cell without it, and moves with its band edge from r²SCAN to HSE06. Counted from the valence-band top, the runs put the level (+1/0) at 3.94 eV.", "O₂ is taken as no richer than at 1000 K and 1 bar, and all else is at 0 K. With the Fermi level less than 2.99 eV above the valence-band top its energy is below zero, so it would form until it had pushed the Fermi level back.", "The remaining notes are on the crystal's structure and ground state.", "Learned potentials relaxed some other structures of this formula and put them higher, and DFT didn't calculate them, so one may still be lower."], "on_the_method": {"known_error": "This sort of defect wasn't checked systematically, but donors' levels deeper than 0.1 eV were 0.4 eV from measured ones on average, and anion vacancies' 0.6 eV; formation energies were 0.5 eV off for Schottky and Frenkel pairs, nearly all in halides, and a like calculation of neutral oxygen vacancies was 0.8 eV off."}}, "run_times": {"this_property": ["Our DFT code, r²SCAN single point (11 atoms, 64 k-points): 3 s on 4 vCPUs (AMD EPYC 9R45).", "Our DFT code, HSE06 single point (11 atoms, 64 k-points): 11 min on 16 vCPUs (AMD EPYC).", "Our DFT code, r²SCAN single point with band energies (11 atoms, 147 k-points, bands at 4 k-points): 9 s on 4 vCPUs (AMD EPYC).", "Our DFT code, r²SCAN DFPT Γ-point phonons, permittivity and Born charges with their ground state (11 atoms, 72 k-points, further k-points of its own for the field's response): 20 s on 16 vCPUs (AMD EPYC).", "pydefect, finite-size charge corrections, 16 runs: 2 to 5 s each on 4 vCPUs (AMD EPYC), summing to 44 s.", "Its runs, timed or not, include those on the perfect crystal, and any on an element, but not those behind its hull of competing phases."]}}